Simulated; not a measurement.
{"formula": "MgBeSn2P4", "space_group": "I-4", "property": "point defect", "of": {"defect": "P vacancy"}, "method": {"name": "DD-RSH-CAM supercell at one k-point, with the atoms held where r²SCAN left them after a search in PBEsol, and corrected for its size", "program": "VASP 6.6.1, with our DFT code for the band gap and the permittivities, and pydefect 0.10.1 for the correction", "known_error": "Seven anion vacancies' levels were 0.2 eV from measured ones on average."}, "notes": ["Charges from +3 to −1 were calculated, in a supercell of 48 atoms whose images lie 10.5 Å apart. There, at one mean-value k-point, away from Γ, VASP relaxed twelve defect structures with PBEsol, and then, with r²SCAN, the best at each charge that the defect held. A relaxation stops, often at its first step in the second functional, once it is predicted to gain under 4 meV more in the first or 8 meV in the second, and that gain is counted. One that runs out of steps may have up to 50 meV left. The size correction (after Kumagai and Oba) uses a static permittivity of 11.4 to 11.7 by axis.", "The remaining notes are on the crystal's structure and ground state.", "The gap in r²SCAN is typically 20 to 30% too narrow, by our tests."], "values": {"host_band_gap_eV": 1.98, "stable_charges": [1, 0, -1], "transition_levels": [{"charges": "+1/0", "above_valence_band_eV": 0.68, "below_conduction_band_eV": 1.31}, {"charges": "0/-1", "above_valence_band_eV": 1.04, "below_conduction_band_eV": 0.94}]}, "structure": {"cell": {"a": 5.613, "c": 11.34}, "sites": [["Mg", "2a", 0, 0, 0], ["Be", "2c", 0, 0.5, 0.25], ["Sn", "2b", 0, 0, 0.5], ["Sn", "2d", 0, 0.5, 0.75], ["P", "8g", 0.2251, 0.2739, 0.1346]], "relaxed_in": "r²SCAN", "starting_structure": "a calculated one from the Open Quantum Materials Database"}, "ground_state": {"method": "r²SCAN", "program": "our DFT code", "energy_above_hull_meV_per_atom": 30, "magnetic_order": "none"}, "notes_on_the_results": {"notes": ["VASP then ran DD-RSH-CAM on three of the defect's structures and on the perfect cell, with the atoms held. Those are the states that were stable in r²SCAN or might become so, and the hybrid hasn't tested any other charge. The valence-band top is the perfect cell's highest level, moved by r²SCAN's step from its k-point to the true top, and the gap of 2.0 eV is DD-RSH-CAM's by our DFT code. These values leave out spin–orbit coupling, which narrows the ground state's gap by 0.02 eV. DD-RSH-CAM's share of exact exchange falls from 100% at short range to 11% at long range, which is the inverse of the crystal's electronic permittivity, and is half way between at 0.4 Å.", "As the Fermi level rises through the gap, the defect's charge goes from +1 to 0, then −1. (+1/0) lies 0.68 eV above the valence-band top and 1.31 eV below the conduction-band bottom. (0/−1) lies 1.04 eV above the valence-band top and 0.94 eV below the conduction-band bottom.", "Counting from the valence-band top, the study from r²SCAN's energies, in HSE06's gap of 1.9 eV, has (+1/0) at 0.55 eV; (0/−1) at 0.96 eV. That puts (+1/0) 1.33 eV and (0/−1) 0.91 eV below HSE06's conduction-band bottom.", "At a charge of +1, its nearest Be (at first 2.22 Å away) moves about 0.55 Å outwards, its nearest Mg (at first 2.51 Å away) moves about 0.05 Å inwards, and its 2 nearest Sn (at first 2.51 to 2.54 Å away) move about 0.15 Å inwards. At a charge of 0, with one unpaired electron and 52% of the atoms' spin on two Sn, its nearest Be (at first 2.22 Å away) moves about 0.55 Å outwards, its nearest Mg (at first 2.51 Å away) moves about 0.3 Å inwards, and its 2 nearest Sn (at first 2.51 to 2.54 Å away) move by 0.1 to 0.3 Å inwards. At a charge of −1, its nearest Be (at first 2.22 Å away) moves about 0.55 Å outwards, its nearest Mg (at first 2.51 Å away) moves about 0.5 Å inwards, and its 2 nearest Sn (at first 2.51 to 2.54 Å away) move about 0.25 Å inwards."]}, "run_times": {"this_property": ["Our DFT code, r²SCAN DFPT permittivity and Born charges with their ground state (8 atoms, 75 k-points, further k-points of its own for the field's response): 16 s on 16 vCPUs (AMD EPYC).", "Our DFT code, RPA@r²SCAN dielectric matrix at one q-point with its ground state (8 atoms, 4 k-points, 745 empty bands, 150 eV screening cutoff): 9 s on 16 vCPUs (AMD EPYC).", "Our DFT code, DD-RSH-CAM single point (8 atoms, 75 k-points): 42 s on 16 vCPUs (AMD EPYC).", "Our DFT code, DD-RSH-CAM's screened stand-in single point with band energies (8 atoms, 75 k-points, bands at 3 k-points): 45 s on 16 vCPUs (Intel Xeon 6975P-C).", "Our DFT code, r²SCAN single point (8 atoms, 4×4×4 k-mesh): 4 s on 4 vCPUs (AMD EPYC).", "Our DFT code, HSE06 single point with band energies (8 atoms, 75 k-points, bands at 3 k-points): 85 s on 16 vCPUs (Intel Xeon).", "Our DFT code, r²SCAN single point with band energies (8 atoms, 5×5×5 k-mesh, bands at 4 k-points): 6 s on 4 vCPUs (Intel Xeon 6975P-C).", "Our DFT code, r²SCAN DFPT Γ-point phonons, permittivity and Born charges with their ground state (8 atoms, 75 k-points, further k-points of its own for the field's response): 62 s on 4 vCPUs (Intel Xeon Platinum 8488C).", "pydefect, finite-size charge corrections, 13 runs: 2 to 3 s each on 4 vCPUs, summing to 32 s.", "Its runs, timed or not, include those on the perfect crystal, and the semilocal search for the defect's structures."]}}